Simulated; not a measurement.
{"formula": "LiSrSbS3", "space_group": "P2_1/c", "property": "Seebeck coefficient against doping and temperature", "of": {"carriers": "electrons"}, "method": {"name": "Boltzmann equation at a constant relaxation time, on HSE06's bands with spin–orbit coupling, as our own script fitted them to its levels and r²SCAN's", "program": "The DFT code and BoltzTraP2 26.3.1", "known_error": "In our only tests with gaps over 1 eV in r²SCAN, on three oxides and TiCoSb, whose gaps reach 2.2 eV, it fell short of all 14 measured coefficients, typically by a third. Our checks add no k-points between the lines that a note describes, so a value can occasionally be off by several times what they show, above all where many bands cross near an edge, as in a supercell."}, "notes": ["Each mass is that of one parabolic band with as many electrons and the same conductivity or Seebeck coefficient.", "The values without an axis are for grains of all orientations side by side. In so low a symmetry the axes are the conductivity's principal ones, which are found anew at each doping and temperature.", "While one sign of carrier conducts, the coefficient depends on how the relaxation time changes with energy, and not on its length. The second set of values has scattering in proportion to the density of states, which in doped crystals missed measurements by more, nearly always falling short, and sometimes had the wrong sign.", "The highest power factor is sought among the dopings of 10¹⁷ to 10²¹ per cm³ that give the coefficient the carriers' own sign, and leave the Fermi level within 0.5 eV of the gap.", "Doping only moves the Fermi level in the static crystal's bands, which is crude at 10²¹ per cm³. Phonon drag and polarons are left out, and whether the crystal can be so doped or so heated isn't calculated.", "The remaining notes are on the crystal's structure and ground state.", "The gap in r²SCAN is typically 20 to 30% too narrow, by our tests."], "structure": {"cell": {"a": 5.999, "b": 12.4, "c": 7.974, "beta": 90.68}, "sites": [["Li", "4e", 0.2605, 0.2297, 0.1444], ["Sr", "4e", 0.2554, 0.5758, 0.1523], ["Sb", "4e", 0.2311, 0.5929, 0.6505], ["S", "4e", 0.1694, 0.1228, 0.8617], ["S", "4e", 0.2409, 0.0658, 0.3442], ["S", "4e", 0.3194, 0.7292, 0.8663]], "relaxed_in": "r²SCAN", "starting_structure": "a measured one from the Crystallography Open Database"}, "values": {"net_doping_per_cm3": [1e+18, 1e+19, 1e+20, 1e+21], "seebeck_coefficient_microvolt_per_K": {"300 K": [-409, -219, -76, -20], "600 K": [-506, -310, -137, -42], "900 K": [-566, -369, -186, -65]}, "seebeck_coefficient_with_scattering_by_density_of_states_microvolt_per_K": {"300 K": [-357, -170, -39, 12], "600 K": [-445, -250, -81, 21], "900 K": [-498, -301, -118, 15]}, "seebeck_coefficient_by_axis_microvolt_per_K": {"best conducting": {"300 K": [-412, -221, -78, -21], "600 K": [-510, -314, -141, -39], "900 K": [-570, -373, -190, -59]}, "second": {"300 K": [-406, -215, -73, -22], "600 K": [-502, -307, -136, -54], "900 K": [-566, -370, -188, -91]}, "third": {"300 K": [-405, -215, -68, -14], "600 K": [-493, -297, -118, -37], "900 K": [-545, -348, -162, -62]}}, "conductivity_over_relaxation_time_1e18_per_ohm_m_s": {"300 K": [0.065, 0.64, 5.7, 31], "600 K": [0.058, 0.58, 5.3, 30], "900 K": [0.052, 0.51, 4.7, 28]}, "conductivity_over_relaxation_time_by_axis_1e18_per_ohm_m_s": {"best conducting": {"300 K": [0.13, 1.3, 12, 72], "600 K": [0.12, 1.2, 11, 67], "900 K": [0.11, 1.1, 10, 60]}, "second": {"300 K": [0.034, 0.33, 2.8, 14], "600 K": [0.03, 0.29, 2.6, 15], "900 K": [0.026, 0.26, 2.3, 15]}, "third": {"300 K": [0.031, 0.3, 2.6, 8.2], "600 K": [0.027, 0.26, 2.2, 8.2], "900 K": [0.022, 0.21, 1.8, 8.0]}}, "fermi_level_above_the_conduction_band_bottom_eV": {"300 K": [-0.06, 0.01, 0.13, 0.45], "600 K": [-0.17, -0.05, 0.11, 0.44], "900 K": [-0.32, -0.14, 0.07, 0.41]}, "conductivity_mass_in_electron_masses": {"300 K": [0.44, 0.44, 0.49, 0.9], "600 K": [0.48, 0.49, 0.53, 0.94], "900 K": [0.55, 0.55, 0.6, 1.0]}, "seebeck_mass_in_electron_masses": {"300 K": [0.52, 0.53, 0.56, 0.67], "600 K": [0.55, 0.55, 0.58, 0.7], "900 K": [0.58, 0.59, 0.61, 0.74]}, "highest_power_factor_over_relaxation_time_1e10_W_per_m_K2_s": {"300 K": 3.7, "600 K": 9.9, "900 K": 17}, "doping_at_that_power_factor_per_cm3": {"300 K": 4e+19, "600 K": 1e+20, "900 K": 2e+20}, "seebeck_coefficient_at_that_power_factor_microvolt_per_K": {"300 K": -128, "600 K": -140, "900 K": -145}, "gap_of_these_bands_eV": 2.45}, "ground_state": {"method": "r²SCAN", "program": "dft", "energy_above_hull_meV_per_atom": 1, "magnetic_order": "none"}, "notes_on_the_results": {"notes": ["The bands are r²SCAN's, corrected by a fit to HSE06's own levels at 36 k-points. Near the edges the fit misses a point that is left out of it by about 2 meV, on average.", "The bands have a gap of 2.45 eV, against a gap of 2.03 eV in r²SCAN with spin–orbit coupling.", "The sums count the calculated bands' states within 1.2 eV of the band edges, with BoltzTraP2's limit on the Fermi function's argument (fd._FD_XMAX) set to 60. For the second set, our script finds the mean squared velocity at each energy in bins of 0.005 meV, on up to eight randomly shifted k-meshes.", "BoltzTraP2 interpolated the bands from 455 k-points that symmetry leaves distinct, and misses further points near the edges by about 1 meV. The crystal's lattice planes lie up to 12.4 Å apart, so each k-point near a band edge was put on a line of 12 across the zone, at right angles to those planes. As a check, the sums were repeated with lines of half as many, and with a Fourier series that is smoother from one line to the next, each time with other random shifts. That changes the given tables of Seebeck coefficients and conductivities by 2% or less, with a coefficient's size taken as at least 86 μV/K and at most 500."]}, "run_times": {"this_property": ["r²SCAN+SOC single point with band energies, 7 runs (24 atoms, 16 k-points): from 26 s (bands at 7 k-points) to 2.3 min (bands at 76 k-points) on 16 vCPUs (Intel Xeon), summing to 7.8 min.", "Gaussian-process model of a hybrid's correction to the bands, 3 runs: 1 to 2 s each on 4 vCPUs (AMD EPYC), summing to 5 s.", "HSE06+SOC single point with band energies, 4 runs (24 atoms, 8 k-points, light settings): from 2.4 min (bands at 6 k-points) to 3.7 min (bands at 9 k-points) on 32 vCPUs (Intel Xeon), summing to 12 min.", "r²SCAN+SOC single point with band energies, 4 runs (24 atoms, 16 k-points): from 64 s to 2.5 min (both of those: bands at 63 k-points) on 16 vCPUs (Intel Xeon), summing to 6.8 min.", "BoltzTraP2, band interpolation and Boltzmann transport, 3 runs (24 atoms, 15 bands): from 12 s to 13 s (both of those: 455 irreducible k-points) on 4 vCPUs (AMD EPYC), summing to 38 s.", "Together these used 11 vCPU-hours."]}}